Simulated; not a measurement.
{"material": "amorphous Ti₁O₁.₇₁N₀.₁₉ on 4H-SiC", "family": "amorphous insulators on GaN and silicon carbide", "design": {"channel": "4H-SiC", "host": "Ti", "guest": null, "share": 0.3, "nitrogen": 0.1}, "what": "one cell of amorphous Ti₁O₁.₇₁N₀.₁₉", "formula": "Ti36N6O63", "method": "Quenched from the melt with the learned potential PET-MAD, which also gave the vibrations, and relaxed with its cell in r²SCAN (our DFT code). The gap with vibrations is from one snapshot, so its difference from the gap at rest is noisy. A gap is at Γ. It passes over one filled level for every 20 anions, and up to as many empty ones that are spread over fewer than ten atoms. Our DFT code is version 0.2.0, and VASP is version 6.6.1, in our patched build r10. PET-MAD gives forces in two ways, as the gradient of its energy and by a quicker direct prediction, which needn't agree with it. This cell was quenched with the gradient, and the glasses in the method's own check against measurements with the direct forces. The optical permittivity is from r²SCAN in VASP.", "check_against_measurements": {"summary": "Barriers for holes were compared with 18 photoemission values from three groups, mostly of simple oxides on GaN. A change of insulator within one group's values was 0.63 eV off, against 1.03 eV for predicting no change, but among the metal oxides alone it was hardly better than predicting no change. Barriers for electrons failed the same check (1.6 eV off, no better than no change), and oxynitrides, the interface's own dipole and the other properties are unchecked.", "properties": {"barrier for holes": {"bar": "missed, with an error in a change of 0.63 eV, where 0.5 was allowed and predicting no change gives 1.03", "least_change_taken_as_resolved": "0.65 eV"}}, "failed": {"barrier for electrons": "an error in a change of 1.63 eV, against a bar of 0.50 and 1.60 for predicting no change"}}, "known_limit": "Against 12 measured cases on GaN and SiC, ten of this method's conduction edges were within about 0.8 eV, as often high as low. MgO's was about 3 eV too low, and that of an oxide of Al and Ti 1.5 eV too high. So a change in the barrier for electrons between insulators was no better than predicting none.", "caveats": ["By our own rule, a cell is partly crystallised if its cations' strongest Bragg peak is over half a perfect crystal's. Glassy ones have 0.15 to 0.4 of it, and some lie between.", "The hybrid's gaps of these glasses can miss those of real films by about 2 eV either way. Silica's is 9.9 eV against a measured 8.9 (Afanas'ev and Stesmans, 2000), and MgO's barriers on GaN are 2.3 eV for holes and 0.1 for electrons, against a measured 1.2 and 2.8 (Supardan and colleagues, 2019)."], "quench_ps": 14.1, "partly_crystallised": false, "density_g_cm3": 3.22, "optical_permittivity_zz": 4.858, "gap_ev": {"r2scan": 2.888, "hse06": 3.938, "dielectric_dependent_pbe0": 4.308, "dielectric_dependent_pbe0_with_vibrations": 4.233}, "cations": {"Ti": {"anions_around": 5.25, "median_bond_angstrom": 1.912}}, "largest_force_left_ev_angstrom": 0.044, "structure_from_learned_potential": {"lattice_angstrom": [[11.405, 0.0, 0.0], [0.0, 11.405, 0.0], [0.0, 0.0, 11.405]], "sites_fractional": [["O", 0.8578, 0.0829, 0.0529], ["O", 0.0437, 0.9529, 0.0454], ["O", 0.4013, 0.7766, 0.6064], ["O", 0.1598, 0.3824, 0.5921], ["O", 0.0216, 0.2927, 0.4117], ["O", 0.7269, 0.9379, 0.8949], ["Ti", 0.7371, 0.4477, 0.1873], ["Ti", 0.9246, 0.6097, 0.4973], ["Ti", 0.9618, 0.7714, 0.0144], ["Ti", 0.2087, 0.0415, 0.5362], ["Ti", 0.2645, 0.1059, 0.8187], ["Ti", 0.563, 0.3909, 0.6835], ["Ti", 0.6462, 0.9214, 0.3893], ["N", 0.7075, 0.7332, 0.7475], ["O", 0.3121, 0.9285, 0.8933], ["O", 0.5212, 0.8985, 0.7679], ["Ti", 0.364, 0.8862, 0.732], ["N", 0.4265, 0.3391, 0.6048], ["O", 0.5126, 0.4237, 0.8349], ["Ti", 0.8627, 0.5062, 0.9153], ["O", 0.2641, 0.5532, 0.2118], ["O", 0.2355, 0.2651, 0.7892], ["Ti", 0.8027, 0.2597, 0.7647], ["Ti", 0.4279, 0.2704, 0.4458], ["O", 0.0093, 0.6826, 0.1484], ["O", 0.791, 0.2002, 0.3689], ["O", 0.4797, 0.5229, 0.0929], ["O", 0.6675, 0.0271, 0.2743], ["O", 0.3868, 0.3878, 0.3468], ["Ti", 0.6222, 0.8241, 0.858], ["Ti", 0.7267, 0.1751, 0.5195], ["Ti", 0.7192, 0.0818, 0.9644], ["O", 0.8667, 0.2111, 0.5994], ["Ti", 0.925, 0.255, 0.2961], ["O", 0.5817, 0.7335, 0.2032], ["O", 0.3124, 0.5538, 0.6515], ["N", 0.8522, 0.6722, 0.9432], ["O", 0.7566, 0.809, 0.3407], ["Ti", 0.693, 0.667, 0.5947], ["O", 0.5701, 0.6592, 0.9305], ["O", 0.2576, 0.7406, 0.4497], ["N", 0.4693, 0.9163, 0.3807], ["O", 0.0879, 0.211, 0.9715], ["Ti", 0.5682, 0.5034, 0.9623], ["O", 0.7695, 0.5935, 0.454], ["O", 0.195, 0.7957, 0.2429], ["O", 0.9792, 0.8348, 0.8478], ["Ti", 0.8912, 0.7455, 0.2556], ["O", 0.0873, 0.6324, 0.5942], ["O", 0.1155, 0.9061, 0.5348], ["Ti", 0.9502, 0.9908, 0.1663], ["O", 0.9945, 0.3303, 0.746], ["O", 0.9957, 0.1335, 0.2264], ["Ti", 0.4238, 0.7704, 0.4451], ["O", 0.3621, 0.0025, 0.154], ["O", 0.9486, 0.459, 0.5611], ["O", 0.1186, 0.025, 0.8375], ["N", 0.2208, 0.7856, 0.7444], ["O", 0.8945, 0.1349, 0.8306], ["O", 0.583, 0.0785, 0.0481], ["Ti", 0.6516, 0.6537, 0.3252], ["O", 0.4625, 0.1694, 0.2816], ["O", 0.6693, 0.2954, 0.1783], ["O", 0.1677, 0.4722, 0.8059], ["O", 0.7204, 0.4761, 0.0239], ["O", 0.4539, 0.6337, 0.3578], ["Ti", 0.6222, 0.1833, 0.2766], ["Ti", 0.4094, 0.5156, 0.2565], ["Ti", 0.1925, 0.6863, 0.1401], ["Ti", 0.873, 0.727, 0.7835], ["O", 0.5922, 0.2405, 0.4383], ["O", 0.8588, 0.8467, 0.1254], ["Ti", 0.0189, 0.2795, 0.5685], ["Ti", 0.1209, 0.8444, 0.386], ["O", 0.2204, 0.9837, 0.3679], ["Ti", 0.1573, 0.8564, 0.8709], ["O", 0.9973, 0.6982, 0.3833], ["Ti", 0.9994, 0.0874, 0.9361], ["O", 0.6673, 0.2649, 0.6537], ["O", 0.1039, 0.148, 0.5822], ["O", 0.6167, 0.529, 0.6259], ["Ti", 0.4936, 0.7219, 0.0708], ["O", 0.3412, 0.7225, 0.0768], ["O", 0.6932, 0.0202, 0.5113], ["Ti", 0.437, 0.012, 0.0164], ["N", 0.3077, 0.0285, 0.6746], ["O", 0.6012, 0.7492, 0.4817], ["O", 0.1333, 0.7418, 0.9845], ["O", 0.6922, 0.2049, 0.8692], ["O", 0.6155, 0.4976, 0.2857], ["O", 0.7802, 0.4115, 0.8085], ["Ti", 0.3693, 0.0308, 0.3127], ["O", 0.3793, 0.1324, 0.9261], ["O", 0.9866, 0.8996, 0.3003], ["O", 0.5195, 0.8631, 0.9987], ["Ti", 0.0558, 0.5038, 0.6817], ["Ti", 0.2869, 0.3956, 0.6843], ["Ti", 0.2457, 0.6913, 0.6118], ["O", 0.8802, 0.3913, 0.2243], ["O", 0.9424, 0.5725, 0.7761], ["O", 0.7892, 0.6163, 0.2275], ["O", 0.3286, 0.1453, 0.455], ["O", 0.9882, 0.4293, 0.9672], ["O", 0.866, 0.7088, 0.6074], ["Ti", 0.0907, 0.3415, 0.872]]}, "structure_after_r2scan": {"lattice_angstrom": [[11.024, -0.134, -0.178], [-0.134, 11.289, -0.098], [-0.178, -0.098, 11.671]], "sites_fractional": [["O", 0.8638, 0.0911, 0.0568], ["O", 0.0485, 0.9579, 0.0539], ["O", 0.3979, 0.7961, 0.6017], ["O", 0.1633, 0.3842, 0.6094], ["O", 0.0315, 0.3008, 0.4173], ["O", 0.741, 0.9359, 0.9007], ["Ti", 0.7353, 0.4448, 0.1785], ["Ti", 0.9243, 0.6054, 0.4971], ["Ti", 0.9572, 0.7753, 0.0143], ["Ti", 0.2169, 0.0414, 0.5391], ["Ti", 0.2694, 0.1166, 0.8255], ["Ti", 0.5715, 0.3917, 0.6864], ["Ti", 0.6466, 0.9194, 0.383], ["N", 0.7044, 0.7405, 0.7405], ["O", 0.3227, 0.927, 0.895], ["O", 0.5292, 0.909, 0.7785], ["Ti", 0.3687, 0.8951, 0.7343], ["N", 0.427, 0.3455, 0.6026], ["O", 0.4823, 0.4249, 0.818], ["Ti", 0.8519, 0.5093, 0.9067], ["O", 0.2635, 0.5503, 0.2027], ["O", 0.2405, 0.2749, 0.7979], ["Ti", 0.8001, 0.2566, 0.7637], ["Ti", 0.427, 0.2746, 0.4482], ["O", 0.0063, 0.683, 0.1442], ["O", 0.7942, 0.2038, 0.3728], ["O", 0.4735, 0.5166, 0.0793], ["O", 0.6694, 0.0257, 0.2722], ["O", 0.3757, 0.384, 0.3438], ["Ti", 0.6279, 0.823, 0.8629], ["Ti", 0.7278, 0.1744, 0.5188], ["Ti", 0.7255, 0.0853, 0.9601], ["O", 0.87, 0.2073, 0.6049], ["Ti", 0.9297, 0.2605, 0.3013], ["O", 0.5719, 0.7238, 0.2033], ["O", 0.3141, 0.5649, 0.659], ["N", 0.8425, 0.6754, 0.9364], ["O", 0.7551, 0.8034, 0.3368], ["Ti", 0.6911, 0.6709, 0.5919], ["O", 0.5692, 0.6508, 0.9241], ["O", 0.2554, 0.7241, 0.4457], ["N", 0.4657, 0.9101, 0.3735], ["O", 0.0939, 0.2219, 0.9778], ["Ti", 0.5558, 0.4951, 0.9526], ["O", 0.7624, 0.5896, 0.4501], ["O", 0.205, 0.7921, 0.2452], ["O", 0.9783, 0.8411, 0.8517], ["Ti", 0.8902, 0.7433, 0.2525], ["O", 0.0837, 0.6325, 0.5956], ["O", 0.1351, 0.8931, 0.5348], ["Ti", 0.951, 0.9921, 0.1694], ["O", 0.9903, 0.3344, 0.7508], ["O", 0.9984, 0.1349, 0.2372], ["Ti", 0.4216, 0.7675, 0.4437], ["O", 0.3623, 0.9921, 0.1506], ["O", 0.9443, 0.4558, 0.5637], ["O", 0.1237, 0.0288, 0.8497], ["N", 0.22, 0.7891, 0.7465], ["O", 0.8935, 0.1372, 0.8402], ["O", 0.591, 0.0753, 0.0446], ["Ti", 0.6451, 0.6466, 0.3261], ["O", 0.4576, 0.1669, 0.2788], ["O", 0.6675, 0.2884, 0.1762], ["O", 0.1687, 0.4823, 0.8157], ["O", 0.7141, 0.4686, 0.0175], ["O", 0.4578, 0.6234, 0.3623], ["Ti", 0.6226, 0.1828, 0.2785], ["Ti", 0.4116, 0.5069, 0.2551], ["Ti", 0.1922, 0.6842, 0.1381], ["Ti", 0.8729, 0.7299, 0.7795], ["O", 0.5933, 0.2474, 0.4358], ["O", 0.854, 0.8476, 0.1246], ["Ti", 0.0245, 0.2823, 0.5698], ["Ti", 0.1273, 0.8375, 0.3828], ["O", 0.2148, 0.9866, 0.3667], ["Ti", 0.1612, 0.8563, 0.8742], ["O", 0.9948, 0.6925, 0.3815], ["Ti", 0.0044, 0.0927, 0.9461], ["O", 0.6627, 0.2542, 0.6508], ["O", 0.1059, 0.1446, 0.5785], ["O", 0.6163, 0.5295, 0.6239], ["Ti", 0.4947, 0.7133, 0.0651], ["O", 0.3382, 0.7214, 0.0677], ["O", 0.6937, 0.0179, 0.5064], ["Ti", 0.4383, 0.0063, 0.0176], ["N", 0.3129, 0.0397, 0.683], ["O", 0.6001, 0.7527, 0.479], ["O", 0.1285, 0.7427, 0.9846], ["O", 0.6843, 0.2034, 0.8626], ["O", 0.6046, 0.489, 0.2731], ["O", 0.7565, 0.4119, 0.7993], ["Ti", 0.3661, 0.026, 0.3061], ["O", 0.3808, 0.1372, 0.9405], ["O", 0.9894, 0.8952, 0.298], ["O", 0.529, 0.8568, 0.9996], ["Ti", 0.058, 0.5054, 0.6869], ["Ti", 0.3046, 0.4058, 0.7005], ["Ti", 0.2445, 0.6992, 0.6118], ["O", 0.8831, 0.392, 0.2231], ["O", 0.9362, 0.5725, 0.7737], ["O", 0.7849, 0.6101, 0.2247], ["O", 0.3408, 0.138, 0.4613], ["O", 0.9801, 0.4364, 0.9649], ["O", 0.8659, 0.7072, 0.6066], ["Ti", 0.0907, 0.351, 0.8772]]}, "run_times": ["r²SCAN and HSE06 on the channel's crystal in our DFT code (8 atoms): 8 s on 16 vCPUs (Intel Xeon).", "melt and quench of the insulator on the channel with PET-MAD, 10 runs (278 atoms): 992 to 1,793 s each on 16 vCPUs (AMD EPYC, Intel Xeon).", "r²SCAN relaxation of the stack in our DFT code, 10 runs (374 atoms): 241 to 903 s each on 16 vCPUs (AMD EPYC, Intel Xeon).", "melt, quench and vibrations of the glass with PET-MAD, on its energy's gradient, 6 runs (105 atoms): 2,239 to 2,509 s each on 4 vCPUs (AMD EPYC).", "r²SCAN relaxation of the glass in our DFT code, 6 runs (105 atoms): 143 to 423 s each on 16 vCPUs (AMD EPYC).", "levels of the glass in our DFT code, once with HSE06 and twice with dielectric-dependent PBE0, 6 runs (105 atoms): 266 to 446 s each on 16 vCPUs (AMD EPYC, Intel Xeon)."]}